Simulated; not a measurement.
{"material": "amorphous SiO₂/largely crystalline HfO₂ with an oxide layer of 75% Gd and 25% Mg", "family": "dipole layers between amorphous silica and largely crystalline hafnia", "design": {"dopant": "Gd", "codopant": "Mg", "share": 25}, "added_cations_1e14_per_cm2": {"Gd": 5.44, "Mg": 1.81}, "method": "Learned potentials made this structure. NEP89 quenched the two films, and PET-MAD relaxed them, and then, with every mass set to 25 u, melted the middle of the stack at 5000 K, held it at 3200 K for 4.5 ps, cooled it to 1400 K in 9 ps and then to 100 K, and relaxed it. r²SCAN in VASP at 420 eV (PAW, Γ point, dipole correction) then relaxed it for up to 12 steps, towards 0.12 eV/Å. Atoms tagged 0 stayed where the potentials put them, and those tagged 2 moved as one body. A threshold shift is the vacuum step of a blank, which is the same stack with a layer of HfO₂, less this stack's. The learned potential is poor for open 4f shells, so it melted Y in place of Gd, and only the DFT relaxation tells the two apart. There Gd is trivalent, with its 4f electrons held in the core, so their levels are left out of the gap. Our DFT code has no PAW file of Eu, Gd or Yb with 4f in the core, so VASP calculated these cells. The undoped ones are our DFT code's.", "check_against_measurements": "This method missed its check: for six elements, differences between mean shifts were 0.32 V off, where 0.25 was allowed and predicting no change gives 0.44. That supports a large change's direction, and not its size. The other quantities are unchecked. Measured with Gd alone, in other stacks: about −0.35 V from a cap of unknown dose, though +0.11 V without the gate's silicon overlayer (Caraveo-Frescas et al., Applied Physics Letters, 2012).", "limits": "There is no silicon channel, gate metal or fixed charge, and the layer was put at the interface by hand. The potentials have no explicit long-range electrostatics. PET-MAD's energies favour large dipoles more than r²SCAN's do, so it probably exaggerates differences between layers. The slab's free faces can set its gap. The melt's height is fixed by an assumed volume for each oxide, which the added thickness mostly repeats.", "note": "This is one small glass. Its step scatters from glass to glass by 0.6 to 1.2 V, depending on the layer, so only the mean of many is a prediction. A state's shares are of its weight inside VASP's PAW spheres, and another division would give other shares.", "zero_of_the_shifts": "The blank only adds HfO₂ to HfO₂, which should shift nothing, yet its vacuum step lies 0.26 ± 0.05 V from that of the stack with no layer, for an unknown cause. So the zero of these shifts is unsure by about that much, and those from the blank were mostly more negative than the measured ones.", "threshold_shift_of_all_cells_V": {"mean": -0.456, "standard_error": 0.075, "cells": 126, "mean_from_the_stack_with_no_layer": -0.186}, "r2SCAN": {"vacuum_step_hafnia_less_silica_eV": -0.944, "slab_gap_eV": 4.148, "highest_filled_state_shares": {"Si": 0.0, "O": 0.9, "Hf": 0.04, "Mg": 0.0, "Gd": 0.05}, "lowest_empty_state_shares": {"Si": 0.0, "O": 0.16, "Hf": 0.82, "Mg": 0.0, "Gd": 0.02}, "threshold_shift_V": 0.323, "largest_force_left_eV_per_angstrom": 0.223, "dopants": {"Gd": {"effective_coordination_number": 5.4, "oxygen_bond_angstrom": 2.284, "share_of_its_oxygens_on_Si": 0.35, "share_of_its_oxygens_on_Hf": 0.73}, "Mg": {"effective_coordination_number": 4.42, "oxygen_bond_angstrom": 2.06, "share_of_its_oxygens_on_Si": 0.71, "share_of_its_oxygens_on_Hf": 0.43}}, "Si_O_Si_bridges": 42, "oxygens_on_one_Si": 12, "O_O_bonds": 0}, "structure_from_the_learned_potentials": {"cell_angstrom": [10.5, 10.5, 29.0], "elements": "Si O O Si Si O O O O Si O O O Si O Si O Si O O O O Si O Si Si Si Si O O Si O O O Si Si Si Si O O O O Si O O O Si O O O O O O O O Si O O O O O O O O O Si O Si O Si O Si O O O Hf O O Hf O Hf Hf Hf O O Hf Hf O Hf O O O Hf O Hf O O O O O Hf Hf O O Hf O Hf O O O O O O Hf Hf O O Hf O O O O O Hf O Hf O O O Hf O Hf O O O Hf Hf O O Hf O O O O Mg Gd O O O O Gd Gd O Gd O O Gd Gd Mg O O O O", "tags": "0111101011101010110111000111001100110100100001010011111111011110001000012122112121212112222112111121222122111121111221221211222222122112121121211111111111111111111", "positions_angstrom": [[6.169, 8.598, 8.47], [0.469, 0.327, 11.633], [9.816, 3.235, 9.555], [9.748, 10.149, 10.856], [8.981, 3.702, 13.558], [3.147, 6.063, 6.711], [2.897, 5.404, 11.103], [7.966, 6.501, 5.967], [5.483, 8.12, 9.938], [8.106, 8.097, 12.09], [8.885, 2.154, 13.953], [3.481, 0.656, 8.131], [10.375, 4.363, 14.171], [1.668, 5.991, 7.401], [6.51, 8.15, 12.46], [1.436, 3.488, 6.102], [2.368, 4.997, 15.895], [2.393, 8.046, 12.796], [7.749, 8.847, 8.661], [7.738, 4.581, 14.144], [4.994, 1.214, 10.153], [1.666, 7.665, 11.355], [9.06, 3.06, 6.447], [9.16, 4.525, 7.092], [2.323, 1.757, 8.318], [10.266, 3.919, 10.941], [4.165, 4.918, 11.995], [1.707, 6.295, 10.476], [2.502, 4.258, 5.089], [5.231, 5.897, 5.311], [8.878, 7.91, 9.348], [9.017, 4.024, 11.95], [0.892, 1.212, 8.84], [1.892, 6.64, 8.881], [5.303, 7.567, 11.472], [1.345, 1.564, 12.256], [6.396, 6.218, 6.455], [9.001, 8.214, 14.86], [6.425, 4.864, 7.392], [9.197, 1.808, 7.481], [8.99, 7.459, 13.299], [5.918, 7.503, 7.31], [6.14, 3.351, 6.815], [2.119, 2.193, 6.766], [5.834, 2.175, 7.885], [2.953, 2.755, 9.455], [3.899, 4.96, 5.738], [4.038, 8.018, 12.418], [10.445, 3.09, 5.507], [4.702, 3.563, 6.066], [10.13, 0.495, 17.004], [2.216, 9.495, 13.418], [0.341, 5.435, 10.721], [1.172, 1.694, 13.843], [5.356, 5.952, 11.57], [3.839, 2.209, 10.743], [2.891, 1.392, 11.763], [9.023, 0.75, 9.918], [7.493, 2.953, 5.932], [3.871, 4.857, 13.588], [8.279, 7.244, 10.725], [10.087, 8.882, 9.85], [2.138, 8.961, 16.511], [9.209, 6.753, 8.299], [0.376, 6.528, 6.48], [5.028, 0.92, 8.549], [8.613, 9.612, 11.883], [9.854, 1.72, 8.963], [5.696, 10.062, 8.049], [9.309, 6.097, 6.85], [1.32, 4.409, 7.462], [3.875, 5.24, 15.2], [7.393, 10.127, 22.094], [10.056, 7.189, 15.538], [2.139, 2.391, 23.859], [5.643, 3.762, 22.384], [4.402, 6.75, 15.389], [2.772, 1.684, 15.891], [3.895, 6.346, 23.487], [2.262, 8.707, 20.19], [2.143, 3.761, 22.386], [7.447, 7.415, 19.859], [9.142, 9.013, 22.386], [5.702, 8.758, 20.27], [5.645, 5.201, 23.91], [5.757, 9.918, 18.47], [0.411, 7.341, 19.775], [7.391, 7.601, 21.902], [0.395, 6.348, 23.487], [0.39, 7.6, 21.902], [9.142, 7.642, 23.86], [7.473, 8.626, 18.265], [2.354, 9.725, 18.371], [5.644, 10.451, 23.909], [4.629, 1.85, 16.554], [4.558, 3.442, 11.486], [2.122, 3.47, 20.268], [5.79, 6.27, 19.896], [2.14, 7.641, 23.862], [9.125, 6.296, 19.652], [2.142, 9.012, 22.388], [7.394, 6.347, 23.486], [3.887, 7.6, 21.903], [8.845, 3.16, 16.482], [0.393, 1.098, 23.484], [0.393, 10.125, 22.096], [0.366, 2.255, 19.746], [3.685, 3.259, 18.206], [4.006, 0.681, 18.219], [4.895, 4.18, 15.967], [0.389, 2.349, 21.9], [2.101, 6.166, 20.145], [9.598, 9.71, 14.729], [2.192, 4.8, 18.608], [7.288, 2.096, 19.593], [9.143, 10.451, 23.91], [3.886, 2.349, 21.901], [7.066, 3.878, 15.847], [0.394, 4.877, 22.097], [2.143, 10.45, 23.91], [6.308, 2.035, 15.369], [5.64, 2.392, 23.855], [1.899, 0.956, 19.526], [3.96, 7.296, 19.83], [2.146, 5.199, 23.911], [3.893, 1.098, 23.485], [9.14, 2.392, 23.856], [3.893, 4.876, 22.096], [5.64, 7.642, 23.858], [9.143, 3.763, 22.384], [9.139, 8.762, 20.305], [7.394, 1.099, 23.483], [3.892, 10.125, 22.096], [0.694, 3.383, 18.017], [5.704, 0.884, 19.969], [5.642, 9.013, 22.385], [3.876, 2.043, 19.799], [7.388, 2.352, 21.899], [5.586, 3.422, 20.264], [9.177, 9.972, 18.523], [9.144, 5.201, 23.91], [0.417, 8.855, 18.46], [7.394, 4.878, 22.094], [7.454, 8.37, 15.263], [0.04, 6.234, 13.79], [1.051, 3.128, 15.615], [9.04, 3.493, 19.943], [1.824, 6.978, 13.882], [9.272, 0.983, 19.821], [0.725, 6.115, 17.969], [8.329, 0.975, 15.663], [5.483, 4.732, 18.395], [3.735, 5.999, 18.241], [1.235, 10.333, 15.112], [7.488, 0.604, 18.048], [5.363, 10.248, 16.353], [9.322, 4.787, 18.033], [5.366, 8.571, 14.95], [1.515, 7.066, 16.133], [0.902, 2.983, 11.594], [7.312, 5.308, 17.305], [6.352, 2.791, 17.882], [4.088, 8.637, 18.338]]}, "structure_after_r2SCAN": {"cell_angstrom": [10.5, 10.5, 29.0], "elements": "Si O O Si Si O O O O Si O O O Si O Si O Si O O O O Si O Si Si Si Si O O Si O O O Si Si Si Si O O O O Si O O O Si O O O O O O O O Si O O O O O O O O O Si O Si O Si O Si O O O Hf O O Hf O Hf Hf Hf O O Hf Hf O Hf O O O Hf O Hf O O O O O Hf Hf O O Hf O Hf O O O O O O Hf Hf O O Hf O O O O O Hf O Hf O O O Hf O Hf O O O Hf Hf O O Hf O O O O Mg Gd O O O O Gd Gd O Gd O O Gd Gd Mg O O O O", "tags": "0111101011101010110111000111001100110100100001010011111111011110001000012122112121212112222112111121222122111121111221221211222222122112121121211111111111111111111", "positions_angstrom": [[6.169, 8.598, 8.47], [0.538, 0.284, 11.568], [9.888, 3.259, 9.459], [9.782, 10.139, 10.832], [9.078, 3.667, 13.398], [3.147, 6.063, 6.711], [2.982, 5.422, 11.022], [7.966, 6.501, 5.967], [5.5, 8.105, 9.924], [8.161, 8.066, 12.096], [8.953, 2.115, 13.779], [3.481, 0.656, 8.131], [10.512, 4.293, 13.953], [1.668, 5.991, 7.401], [6.558, 8.16, 12.424], [1.436, 3.488, 6.102], [2.459, 4.946, 15.864], [2.434, 8.07, 12.733], [7.749, 8.847, 8.661], [7.898, 4.638, 13.968], [5.028, 1.203, 10.146], [1.682, 7.656, 11.326], [9.06, 3.06, 6.447], [9.16, 4.525, 7.092], [2.323, 1.757, 8.318], [10.332, 3.894, 10.863], [4.225, 4.918, 11.934], [1.748, 6.289, 10.461], [2.502, 4.258, 5.089], [5.231, 5.897, 5.311], [8.888, 7.916, 9.335], [9.031, 3.957, 11.793], [0.892, 1.212, 8.84], [1.892, 6.64, 8.881], [5.358, 7.548, 11.454], [1.397, 1.523, 12.196], [6.396, 6.218, 6.455], [8.905, 7.971, 14.942], [6.425, 4.864, 7.392], [9.197, 1.808, 7.481], [9.028, 7.403, 13.302], [5.918, 7.503, 7.31], [6.14, 3.351, 6.815], [2.119, 2.193, 6.766], [5.834, 2.175, 7.885], [2.988, 2.757, 9.434], [3.899, 4.96, 5.738], [4.073, 7.957, 12.38], [10.445, 3.09, 5.507], [4.702, 3.563, 6.066], [10.421, 0.778, 16.747], [2.296, 9.548, 13.268], [0.408, 5.411, 10.719], [1.195, 1.616, 13.777], [5.44, 5.935, 11.551], [3.884, 2.211, 10.721], [2.95, 1.386, 11.736], [9.033, 0.773, 9.949], [7.493, 2.953, 5.932], [3.847, 4.863, 13.506], [8.336, 7.234, 10.72], [10.101, 8.901, 9.794], [2.447, 9.029, 16.298], [9.209, 6.753, 8.299], [0.376, 6.528, 6.48], [5.028, 0.92, 8.549], [8.702, 9.575, 11.903], [9.854, 1.72, 8.963], [5.696, 10.062, 8.049], [9.309, 6.097, 6.85], [1.32, 4.409, 7.462], [3.916, 5.245, 15.109], [7.713, 10.277, 21.837], [10.019, 6.949, 15.575], [2.46, 2.542, 23.603], [5.964, 3.913, 22.127], [4.274, 6.803, 15.293], [2.959, 1.691, 15.764], [4.215, 6.496, 23.23], [2.596, 8.878, 19.919], [2.463, 3.912, 22.13], [7.76, 7.61, 19.616], [9.462, 9.163, 22.13], [6.035, 8.943, 20.027], [5.966, 5.351, 23.654], [6.096, 10.108, 18.27], [0.731, 7.523, 19.528], [7.712, 7.751, 21.646], [0.715, 6.498, 23.23], [0.71, 7.75, 21.646], [9.463, 7.793, 23.603], [7.833, 8.826, 18.028], [2.706, 9.895, 18.118], [5.965, 10.601, 23.653], [4.782, 2.015, 16.35], [4.618, 3.442, 11.439], [2.447, 3.627, 20.031], [6.102, 6.484, 19.666], [2.46, 7.791, 23.605], [9.426, 6.502, 19.398], [2.462, 9.162, 22.131], [7.715, 6.498, 23.229], [4.208, 7.75, 21.647], [9.071, 3.291, 16.235], [0.713, 1.249, 23.228], [0.713, 10.276, 21.84], [0.672, 2.414, 19.539], [3.968, 3.374, 17.985], [4.332, 0.812, 18.016], [5.064, 4.286, 15.805], [0.709, 2.5, 21.644], [2.398, 6.334, 19.913], [9.46, 9.496, 14.953], [2.47, 4.95, 18.368], [7.612, 2.286, 19.381], [9.463, 10.601, 23.653], [4.207, 2.5, 21.644], [7.256, 3.994, 15.685], [0.715, 5.027, 21.84], [2.464, 10.6, 23.654], [6.421, 2.222, 15.139], [5.96, 2.543, 23.599], [2.204, 1.122, 19.259], [4.255, 7.46, 19.582], [2.466, 5.35, 23.655], [4.214, 1.249, 23.228], [9.46, 2.543, 23.599], [4.214, 5.026, 21.84], [5.961, 7.792, 23.601], [9.464, 3.914, 22.128], [9.458, 8.94, 20.058], [7.714, 1.249, 23.226], [4.212, 10.276, 21.84], [0.932, 3.573, 17.864], [6.015, 1.071, 19.742], [5.963, 9.164, 22.129], [4.18, 2.183, 19.578], [7.709, 2.502, 21.643], [5.899, 3.576, 20.038], [9.519, 10.161, 18.305], [9.464, 5.351, 23.653], [0.744, 9.067, 18.224], [7.714, 5.028, 21.838], [7.332, 7.967, 15.224], [0.081, 6.185, 13.756], [0.989, 2.997, 15.575], [9.338, 3.651, 19.734], [1.8, 7.071, 13.864], [9.629, 1.133, 19.612], [1.045, 6.327, 17.782], [8.288, 1.0, 15.528], [5.769, 4.9, 18.202], [4.004, 6.156, 18.032], [1.181, 10.246, 15.0], [7.824, 0.786, 17.901], [5.798, 10.417, 16.179], [9.596, 5.036, 17.732], [5.33, 8.609, 14.894], [1.764, 7.1, 15.972], [0.945, 2.928, 11.513], [7.548, 5.489, 17.049], [6.687, 2.951, 17.654], [4.44, 8.791, 18.076]]}, "run_times": ["melt and quench of 2 cells with the learned potential PET-MAD, 64 runs (163 atoms): 2,871 to 4,697 s each on 4 vCPUs (AMD EPYC).", "r²SCAN relaxation in VASP, 126 runs (163 atoms): 988 to 4,144 s each on 16 vCPUs (AMD EPYC, Intel Xeon).", "HSE06 single point in VASP, 4 runs (163 atoms): 1,244 to 1,640 s each on 16 vCPUs (AMD EPYC, Intel Xeon)."]}